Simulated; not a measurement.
{"formula": "TiAu9", "space_group": "C2/m", "property": "optical response and colour of a metal", "method": {"name": "r²SCAN", "program": "dft", "known_error": "In our tests on 21 metals, its reflectance near 633 nm missed the measured one by 4 percentage points in the median, but by 19 to 28 in copper, TiN and AuAl₂, and in an earlier test by 38 in VN."}, "notes": ["The spectrum is that of independent particles, without local fields or spin–orbit coupling. The free electrons' damping isn't calculated, but taken as 0.1 eV. The transitions between bands are smeared by 0.1 eV, and their lifetimes, which would smooth peaks and dips, are left out.", "A reflectance is a flat surface's at normal incidence, and the colour is that of its mirror reflection in daylight. They and ε are means over polarisations. The film is free-standing and has that mean ε, and the sunlight is AM1.5G. The sphere is far smaller than the wavelength, and a value for a range is a mean over photon energy.", "r²SCAN puts the filled d bands of Au too high, so any transitions from them begin too low, in a true metal by some tenths of an eV.", "The lowest plasmon is taken as the first energy at which ε₁ rises through zero with an ε₂ under 2, or under 5 if that zero is sharp."], "values": {"unscreened_plasma_energy_of_free_electrons_eV": 3.81, "least_unscreened_plasma_energy_over_polarisations_eV": 3.33, "polarisation_of_plasmon_and_onset": "in the direction in which the crystal conducts best", "lowest_plasmon_eV": null, "interband_onset_eV": null, "reflectance_percent": {"450 nm": 63, "550 nm": 70, "633 nm": 71, "650 nm": 70}, "permittivity_at_633_nm": {"ε1": -16, "ε2": 32}, "interband_ε2": {"0.5 eV": 76, "0.75 eV": 60, "1 eV": 46, "1.25 eV": 40, "1.5 eV": 45, "2 eV": 29, "3 eV": 9.6, "5 eV": 5.7}, "plasmonic_quality_−ε1/ε2_at_633_nm": 0.5, "colour_CIELAB": {"L*": 87, "a*": -2, "b*": 6, "C*": 6}, "sunlight_absorbed_by_an_opaque_piece_percent": 34, "daylight_through_a_10_nm_film_percent": 18, "width_of_hyperbolic_range_eV": 0.0, "absorption_of_a_small_sphere_in_water_um2_per_um3": {"400 to 700 nm": 16, "700 to 1350 nm": 3.3}, "mean_interband_ε2_from_800_to_2500_nm": 51}, "structure": {"cell": {"a": 9.142, "b": 4.068, "c": 9.31, "beta": 91.63}, "sites": [["Ti", "2a", 0, 0, 0], ["Au", "2d", 0, 0.5, 0.5], ["Au", "4i", 0.1022, 0, 0.2935], ["Au", "4i", 0.2, 0, 0.5998], ["Au", "4i", 0.2977, 0, 0.9061], ["Au", "4i", 0.4095, 0, 0.1944]], "relaxed_in": "r²SCAN", "starting_structure": "a guess, made by putting other elements into another crystal's structure, and relaxing or resizing it with learned potentials"}, "ground_state": {"method": "r²SCAN", "program": "dft", "energy_above_hull_meV_per_atom": 19, "magnetic_order": "none"}, "notes_on_the_results": {"notes": ["The free electrons' plasma energy is 3.81 eV (4.1 at 19° from a, 3.9 along b and 3.3 at 21° from c). The plasmon is given for light polarised in the direction in which the crystal conducts best. That polarisation's ε₁ first rises through zero at 0.98 eV, but with an ε₂ of 42 that is too damped to count as a plasmon. That polarisation has no plasmon up to 22 eV.", "For light polarised in the direction in which the crystal conducts best, the ε₂ of the transitions between bands is already over 1 at 0.3 eV, the lowest energy that is looked at, so no onset is given.", "At 633 nm, depending on the polarisation, the reflectance runs from 65 to 75%, a contrast of 10 points.", "The absorption of a small sphere of it in water has no strong, clear peak between 0.5 and 5 eV, but rises to 89 μm² per μm³ by 5 eV. The sphere's plasmon needs ε₁ near −3.5 and a small ε₂.", "From 0.35 eV to 1.16 eV, ε₁ is negative for one polarisation and positive for another, and that is the widest of several such stretches. But to count as hyperbolic it has to be larger in size than ε₂ in both, and no such range is 0.05 eV wide. Within that stretch it comes nearest at 0.60 eV, where ε is −27 + 70i at 38° from a and 20 + 75i at 40° from c."]}, "run_times": {"this_property": ["r²SCAN single point with independent-particle optics (10 atoms, 384 k-points, 192-point k-mesh for the optics, 150 bands, k·p interpolation between the k-points): 50 s on 16 vCPUs (AMD EPYC)."]}}